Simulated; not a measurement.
{"formula": "Ge4SeS3", "space_group": "P-1", "property": "a dopant's or impurity's charge states, levels and formation energy", "of": {"defect": "interstitial B"}, "series": ["Guests between the atoms in Ge4SeS3 (P-1)", "B between the atoms in different crystals"], "results": {"r²SCAN+rVV10": {"method": {"name": "r²SCAN+rVV10 supercell at one k-point, searched from several starting structures in PBEsol, corrected for its size, and set against HSE06's band edges, with the energies of the states that are stable or nearly so from a larger supercell of 144 atoms at four k-points", "program": "VASP 6.6.1 for the supercells and the alignment of the band edges, and our DFT code for the host's permittivities, gap in HSE06 and competing phases, with our own scripts for the search, the relaxations and the size correction", "known_error": "As it's run here, against 10 measured levels of interstitials (all in Si or Ge), this method was 0.08 eV off on average, or 7% of the gap (18% at worst), where guessing mid-gap is 27% off. Any that it didn't find in the gap (2) count as at its edge. That passed our mark. The tests of the method as it's run here weren't blind: the calculation, and our rules for which values count, were refined after results on those cases had been seen, though nothing was fitted to them. Formation energies were checked only for 8 interstitial 3d metals in Si, and were 0.43 eV (16%) from measured ones on average, and mostly too low.", "formation_energies": "They are VASP's, all raised by 0.02 eV, which is our DFT code's difference from it on single points at a charge of +1, each with its own elements. That is because VASP's PAW files here are lighter."}, "values": {"host_band_gap_in_HSE06_eV": 1.62, "stable_charges": null, "transition_levels": [{"charges": "+3/+2", "below_conduction_band_eV": 1.27}, {"charges": "+2/+1", "above_valence_band_eV": 0.36, "below_conduction_band_eV": 1.25}, {"charges": "+1/-1", "above_valence_band_eV": null, "below_conduction_band_eV": null}, {"charges": "-1/-2", "above_valence_band_eV": null, "below_conduction_band_eV": null}, {"charges": "-2/-3", "above_valence_band_eV": 1.12, "below_conduction_band_eV": 0.49}], "formation_energy_with_fermi_level_at_valence_band_top_eV": {"+3": 0.85, "+2": 1.19, "+1": 1.55, "0": 2.63, "-1": null, "-2": 4.43, "-3": 5.55}, "formation_energy_with_fermi_level_in_mid_gap_eV": null, "growth_for_these_energies": {"favours_the_defect": "most", "chemical_potentials_from_elements_at_0_K_eV": {"B": -0.38}, "in_equilibrium_with": ["the phases into which the crystal would decompose, in its place", "elemental Ge", "solid GeS₂ from the Materials Project", "solid BS from our own calculations"]}, "unpaired_electrons": {"+3": 0, "+2": 1, "+1": 0, "-1": 0, "-2": 1, "-3": 0}}, "bader_charges": {"method": "Bader's partition of r²SCAN+rVV10's density in our DFT code, on VASP's structures and spins, in units of e. They are usually much smaller than formal charges.", "by_the_cell's_charge": {"+3": {"guest": 1.27, "nearest_neighbours": [{"element": "Ge", "count": 1, "mean_charge": 0.59, "in_the_perfect_crystal": 0.86}, {"element": "S", "count": 3, "mean_charge": -0.94, "in_the_perfect_crystal": -0.86}]}, "+2": {"guest": 1.21, "nearest_neighbours": [{"element": "Ge", "count": 1, "mean_charge": 0.54, "in_the_perfect_crystal": 0.86}, {"element": "S", "count": 3, "mean_charge": -0.95, "in_the_perfect_crystal": -0.86}]}, "+1": {"guest": 0.95, "nearest_neighbours": [{"element": "Ge", "count": 1, "mean_charge": 0.47, "in_the_perfect_crystal": 0.8}, {"element": "Se", "count": 1, "mean_charge": -0.63, "in_the_perfect_crystal": -0.68}, {"element": "S", "count": 2, "mean_charge": -0.97, "in_the_perfect_crystal": -0.86}]}, "−2": {"guest": 0.08, "nearest_neighbours": [{"element": "Ge", "count": 3, "mean_charge": 0.59, "in_the_perfect_crystal": 0.82}, {"element": "S", "count": 1, "mean_charge": -1.11, "in_the_perfect_crystal": -0.86}]}, "−3": {"guest": 0.0, "nearest_neighbours": [{"element": "Ge", "count": 3, "mean_charge": 0.52, "in_the_perfect_crystal": 0.82}, {"element": "S", "count": 1, "mean_charge": -1.11, "in_the_perfect_crystal": -0.86}]}}}, "second_code": {"method": "Our DFT code repeated the stable states in r²SCAN+rVV10 as single points on VASP's structures and spins, with its own PAW files and its own energies of the elements. It then searched each for a lower electronic state, with the spin free and the atoms held. The structures, the band edges, any change in a larger supercell and any hydrogen-like estimate are taken from the first calculation, so those aren't checked.", "levels_above_valence_band": {"(+3/+2)": {"dft_eV": 0.33, "difference_as_percent_of_the_gap": -0.7}, "(+2/+1)": {"VASP_eV": 0.36, "dft_eV": 0.36, "difference_as_percent_of_the_gap": -0.2}, "(−2/−3)": {"VASP_eV": 1.12, "dft_eV": 1.14, "difference_as_percent_of_the_gap": 1.1}}, "search_by_charge": {"+3": "It found no state more than 0.05 eV lower.", "+2": "It found no state more than 0.05 eV lower.", "+1": "It found no state more than 0.05 eV lower.", "−2": "It found no state more than 0.05 eV lower.", "−3": "It found no state more than 0.05 eV lower."}}, "g0w0": {"method": "Our DFT code ran G₀W₀ from r²SCAN, without spin–orbit coupling, on the host's own cell, with a k-mesh of 3×3×2, and on the defect's closed shells, with the supercell's 64 sites and one k-point. A closed shell's quasiparticle gives the level with the atoms held, and our own code corrects that for the cell's size, taking its charge as a point. VASP's energy of the relaxation that follows is added where an electron leaves, and subtracted where one arrives. A level that takes several electrons at once is the mean of its steps. These levels weren't converged in the cell's size or checked against measurements, and a d or f level can depend strongly on the functional from which G₀W₀ starts.", "host's_gap_eV": 1.77, "levels": {"(+3/+2)": {"r²SCAN+rVV10's_level_as_percent_of_HSE06's_gap": 21, "G₀W₀'s_level_above_its_valence_band_eV": 0.43, "as_percent_of_its_gap": 24, "steps": [{"from_charge": 3, "to_charge": 2, "G₀W₀'s_level_with_the_atoms_held_eV": 0.94, "r²SCAN+rVV10's_relaxation_energy_eV": 0.4, "change_in_a_larger_supercell_eV": -0.11}]}, "(+2/+1)": {"r²SCAN+rVV10's_level_as_percent_of_HSE06's_gap": 22, "G₀W₀'s_level_above_its_valence_band_eV": 0.37, "as_percent_of_its_gap": 21, "steps": [{"from_charge": 1, "to_charge": 2, "G₀W₀'s_level_with_the_atoms_held_eV": -0.01, "r²SCAN+rVV10's_relaxation_energy_eV": 0.45, "change_in_a_larger_supercell_eV": -0.07}]}, "(−2/−3)": {"r²SCAN+rVV10's_level_as_percent_of_HSE06's_gap": 69, "G₀W₀'s_level_above_its_valence_band_eV": 1.28, "as_percent_of_its_gap": 73, "steps": [{"from_charge": -3, "to_charge": -2, "G₀W₀'s_level_with_the_atoms_held_eV": 1.25, "r²SCAN+rVV10's_relaxation_energy_eV": 0.14, "change_in_a_larger_supercell_eV": -0.11}]}}}}, "HSE06": {"method": {"name": "HSE06 supercell at one k-point, with the atoms relaxed from where r²SCAN+rVV10 left them after a search in PBEsol, and corrected for its size, with r²SCAN+rVV10's changes of energy in a larger supercell of 144 atoms at four k-points", "program": "Our DFT code, after the semilocal runs in VASP 6.6.1, with our own scripts for the search, the relaxations and the size correction", "known_error": "As it's run here, against 9 measured levels of interstitials (all in Si or Ge), this method was 0.13 eV off on average, or 12% of the gap (28% at worst), where guessing mid-gap is 26% off. Any that it didn't find in the gap (2) count as at its edge. That missed our pass mark, since it lacked over a fifth of the levels. It gave no value for 1 more. The tests of the method as it's run here weren't blind: the calculation, and our rules for which values count, were refined after results on those cases had been seen, though nothing was fitted to them."}, "values": {"host_band_gap_eV": 1.64, "stable_charges": null, "transition_levels": [{"charges": "+3/+1", "above_valence_band_eV": 0.42, "below_conduction_band_eV": 1.22}, {"charges": "+1/-1", "above_valence_band_eV": null, "below_conduction_band_eV": null}, {"charges": "-1/-2", "above_valence_band_eV": null, "below_conduction_band_eV": null}, {"charges": "-2/-3", "above_valence_band_eV": 1.13, "below_conduction_band_eV": 0.5}]}}, "DD-RSH-CAM": {"method": {"name": "DD-RSH-CAM supercell at one k-point, with the atoms relaxed from where r²SCAN+rVV10 left them after a search in PBEsol, and corrected for its size, with r²SCAN+rVV10's changes of energy in a larger supercell of 144 atoms at four k-points", "program": "Our DFT code, after the semilocal runs in VASP 6.6.1, with our own scripts for the search, the relaxations and the size correction", "known_error": "As it's run here, against 9 measured levels of interstitials (all in Si or Ge), this method was 0.23 eV off on average, or 20% of the gap (54% at worst), and mostly too high, where guessing mid-gap is 26% off. Any that it didn't find in the gap (2) count as at its edge. That missed our pass mark, since it lacked over a fifth of the levels. It gave no value for 1 more. The tests of the method as it's run here weren't blind: the calculation, and our rules for which values count, were refined after results on those cases had been seen, though nothing was fitted to them."}, "values": {"host_band_gap_eV": 1.57, "stable_charges": null, "transition_levels": [{"charges": "+3/+1", "above_valence_band_eV": 0.42, "below_conduction_band_eV": 1.15}, {"charges": "+1/-1", "above_valence_band_eV": null, "below_conduction_band_eV": null}, {"charges": "-1/-2", "above_valence_band_eV": null, "below_conduction_band_eV": null}, {"charges": "-2/-3", "above_valence_band_eV": 1.14, "below_conduction_band_eV": 0.43}]}}}, "explaining_quantities": {"about": "These are for the first supercell, and the charges that came out stable, except those whose energy is only an estimate. Each functional relaxes from the last one's structure, and stops once it's predicted to gain under 8 meV more (16 in r²SCAN, after its first step), so distances may be a few hundredths of an Å off its own minimum, or still the last one's. One k-point can split bonds that should be equal, by as much as 6% for a soft centre in a narrow gap, and so a splitting of that size doesn't show a real distortion. A guest's move off its site may be false too. Orbitals are Kohn–Sham ones at the supercell's one k-point, which misses the band edges, and count from that functional's own valence-band top with no correction for the cell's charge, so they aren't transition levels. The nearest atoms needn't all be bonded.", "host_band_edges_on_r²SCAN+rVV10's_structure_with_the_mean_potentials_aligned": {"r²SCAN+rVV10": {"valence_band_top_eV": 0.0, "conduction_band_bottom_eV": 1.24}, "HSE06": {"valence_band_top_eV": -0.19, "conduction_band_bottom_eV": 1.43}}, "host_static_permittivity_in_r²SCAN_principal_values": [16.8, 17.2, 20.9], "r²SCAN+rVV10": {"moments_and_shares": "within VASP's atomic spheres", "by_charge": {"+3": {"is_settled": false, "nearest_atoms_Å": {"S": [1.92, 1.92, 1.93], "Ge": [2.17]}, "largest_move_of_a_host_atom_Å": 1.55, "the_cell's_moment_μB": 0, "highest_filled_orbital": {"eV": -0.26, "percent_on_the_guest": 0}, "lowest_empty_orbital": {"eV": 0.93, "percent_on_the_guest": 5}}, "+2": {"is_settled": false, "nearest_atoms_Å": {"S": [1.9, 1.93, 1.93], "Ge": [2.13]}, "largest_move_of_a_host_atom_Å": 1.45, "the_cell's_moment_μB": 1, "moment_on_the_guest_μB": 0.05, "highest_filled_orbital": {"eV": 0.22, "percent_on_the_guest": 6}, "lowest_empty_orbital": {"eV": 0.63, "percent_on_the_guest": 6}}, "+1": {"is_settled": false, "nearest_atoms_Å": {"S": [1.89, 1.93], "Ge": [2.12], "Se": [2.13]}, "largest_move_of_a_host_atom_Å": 1.5, "the_cell's_moment_μB": 0, "highest_filled_orbital": {"eV": 0.07, "percent_on_the_guest": 6}, "lowest_empty_orbital": {"eV": 1.24, "percent_on_the_guest": 1}}, "-2": {"is_settled": false, "nearest_atoms_Å": {"S": [1.79], "Ge": [2.12, 2.14, 2.14]}, "largest_move_of_a_host_atom_Å": 1.31, "the_cell's_moment_μB": 1, "moment_on_the_guest_μB": 0.09, "highest_filled_orbital": {"eV": 0.5, "percent_on_the_guest": 9}, "lowest_empty_orbital": {"eV": 0.79, "percent_on_the_guest": 11}}, "-3": {"is_settled": false, "nearest_atoms_Å": {"S": [1.81], "Ge": [2.08, 2.14, 2.15]}, "largest_move_of_a_host_atom_Å": 1.29, "the_cell's_moment_μB": 0, "highest_filled_orbital": {"eV": 0.6, "percent_on_the_guest": 10}, "lowest_empty_orbital": {"eV": 1.4, "percent_on_the_guest": 0}}}}, "HSE06": {"moments_and_shares": "Hirshfeld's and Voronoi's, in our DFT code", "by_charge": {"+3": {"is_settled": false, "nearest_atoms_Å": {"S": [1.91, 1.93, 1.93], "Ge": [2.15]}, "largest_move_of_a_host_atom_Å": 1.56, "the_cell's_moment_μB": 0, "highest_filled_orbital": {"percent_on_the_guest": 0}, "lowest_empty_orbital": {"eV": 1.39, "percent_on_the_guest": 4}}, "+1": {"is_settled": false, "nearest_atoms_Å": {"S": [1.9, 1.92], "Se": [2.11], "Ge": [2.12]}, "largest_move_of_a_host_atom_Å": 1.55, "the_cell's_moment_μB": 0, "highest_filled_orbital": {"eV": 0.02, "percent_on_the_guest": 5}, "lowest_empty_orbital": {"eV": 1.67, "percent_on_the_guest": 1}}, "-1": {"is_settled": false, "nearest_atoms_Å": {"S": [1.91, 1.94], "Se": [2.1], "Ge": [2.12]}, "largest_move_of_a_host_atom_Å": 1.64, "the_cell's_moment_μB": 0, "highest_filled_orbital": {"eV": 0.39, "percent_on_the_guest": 1}, "lowest_empty_orbital": {"eV": 1.72, "percent_on_the_guest": 1}}, "-2": {"is_settled": false, "nearest_atoms_Å": {"S": [1.8], "Ge": [2.12, 2.13, 2.13]}, "largest_move_of_a_host_atom_Å": 1.32, "the_cell's_moment_μB": 1, "moment_on_the_guest_μB": 0.11, "highest_filled_orbital": {"eV": 0.53, "percent_on_the_guest": 10}, "lowest_empty_orbital": {"eV": 1.12, "percent_on_the_guest": 12}}, "-3": {"is_settled": false, "nearest_atoms_Å": {"S": [1.83], "Ge": [2.08, 2.13, 2.13]}, "largest_move_of_a_host_atom_Å": 1.3, "the_cell's_moment_μB": 0, "highest_filled_orbital": {"eV": 0.63, "percent_on_the_guest": 11}, "lowest_empty_orbital": {"eV": 1.8, "percent_on_the_guest": 0}}}}, "DD-RSH-CAM": {"moments_and_shares": "Hirshfeld's and Voronoi's, in our DFT code", "by_charge": {"+3": {"is_settled": false, "nearest_atoms_Å": {"S": [1.91, 1.92, 1.93], "Ge": [2.16]}, "largest_move_of_a_host_atom_Å": 1.54, "the_cell's_moment_μB": 0, "highest_filled_orbital": {"percent_on_the_guest": 0}, "lowest_empty_orbital": {"eV": 1.37, "percent_on_the_guest": 4}}, "+1": {"is_settled": false, "nearest_atoms_Å": {"S": [1.9, 1.92], "Ge": [2.12], "Se": [2.12]}, "largest_move_of_a_host_atom_Å": 1.51, "the_cell's_moment_μB": 0, "highest_filled_orbital": {"eV": 0.07, "percent_on_the_guest": 6}, "lowest_empty_orbital": {"eV": 1.62, "percent_on_the_guest": 1}}, "-1": {"is_settled": false, "nearest_atoms_Å": {"S": [1.91, 1.94], "Se": [2.1], "Ge": [2.13]}, "largest_move_of_a_host_atom_Å": 1.63, "the_cell's_moment_μB": 0, "highest_filled_orbital": {"eV": 0.37, "percent_on_the_guest": 1}, "lowest_empty_orbital": {"eV": 1.68, "percent_on_the_guest": 1}}, "-2": {"is_settled": false, "nearest_atoms_Å": {"S": [1.8], "Ge": [2.13, 2.14, 2.14]}, "largest_move_of_a_host_atom_Å": 1.32, "the_cell's_moment_μB": 1, "moment_on_the_guest_μB": 0.11, "highest_filled_orbital": {"eV": 0.52, "percent_on_the_guest": 10}, "lowest_empty_orbital": {"eV": 1.15, "percent_on_the_guest": 11}}, "-3": {"is_settled": false, "nearest_atoms_Å": {"S": [1.82], "Ge": [2.09, 2.14, 2.14]}, "largest_move_of_a_host_atom_Å": 1.3, "the_cell's_moment_μB": 0, "highest_filled_orbital": {"percent_on_the_guest": 11}, "lowest_empty_orbital": {"eV": 1.75, "percent_on_the_guest": 0}}}}}, "structure": {"host": {"relaxed_in": "r²SCAN+rVV10", "relaxed_by": "our DFT code", "cell": {"a": 5.773, "b": 5.773, "c": 11.269, "alpha": 101.96, "beta": 101.63, "gamma": 101.46}, "sites": [["Ge", "2i", 0.1141, 0.2519, 0.1172], ["Ge", "2i", 0.2436, 0.6238, 0.6297], ["Ge", "2i", 0.2426, 0.8629, 0.371], ["Ge", "2i", 0.3783, 0.2491, 0.8775], ["Se", "2i", 0.299, 0.2985, 0.3499], ["S", "2i", 0.1939, 0.2135, 0.657], ["S", "2i", 0.2077, 0.6946, 0.1495], ["S", "2i", 0.2966, 0.8087, 0.8512]], "starting_structure": "an ordered model of a disordered alloy, made by putting other elements into a structure from the Materials Project or the Crystallography Open Database and relaxing it with the learned potential PET-OMat"}, "defect_in_r²SCAN+rVV10": {"supercell_vectors_Å": [[2.353, -11.303, 0.0], [-11.546, -0.059, -0.001], [-3.515, 2.827, -10.665]], "the_16_nearest_atoms_from_the_guest_by_charge_Å": {"+3, not settled": [["S", 0.86, -0.69, 1.57], ["S", -1.82, -0.61, -0.09], ["S", 0.21, 1.91, -0.11], ["Ge", 0.61, -0.46, -2.03], ["Ge", -0.15, 2.52, 2.28], ["Ge", -2.49, -0.36, 2.3], ["S", -0.8, 0.7, -3.44], ["Ge", 2.71, 2.38, -0.49], ["Ge", -1.79, -3.16, -0.51], ["Ge", 1.11, -3.07, 2.02], ["Ge", 3.24, -0.44, 2.05], ["S", 1.55, -3.59, -0.29], ["S", 3.84, -0.8, -0.26], ["Se", -2.65, 2.15, 2.01], ["Ge", -3.1, 2.49, -0.52], ["Se", -1.36, -3.55, 1.95]], "+2, not settled": [["S", -1.8, -0.6, -0.06], ["S", 0.25, 1.91, -0.13], ["S", 0.92, -0.69, 1.56], ["Ge", 0.66, -0.47, -1.97], ["Ge", -2.46, -0.35, 2.32], ["Ge", -0.07, 2.54, 2.26], ["Ge", -1.72, -3.11, -0.56], ["S", -0.74, 0.72, -3.45], ["Ge", 2.76, 2.38, -0.55], ["Ge", 1.2, -3.08, 1.99], ["Ge", 3.3, -0.44, 2.01], ["Se", -2.58, 2.17, 1.99], ["Ge", -3.01, 2.48, -0.55], ["S", 1.64, -3.59, -0.33], ["S", 3.91, -0.8, -0.31], ["Se", -1.27, -3.54, 1.9]], "+1, not settled": [["S", -1.82, -0.53, -0.01], ["S", 0.91, -0.59, -1.59], ["Ge", 0.65, -0.33, 1.99], ["Se", 0.27, 2.1, 0.16], ["Ge", -2.49, -0.19, -2.34], ["Ge", -1.63, -2.99, 0.44], ["Ge", -0.2, 2.65, -2.36], ["S", -0.79, 0.86, 3.5], ["Se", 1.63, -3.42, 0.33], ["Ge", 1.08, -3.0, -2.13], ["Ge", 2.87, 2.53, 0.46], ["Ge", -2.89, 2.59, 0.45], ["Ge", 3.33, -0.28, -2.03], ["S", -2.58, 2.24, -1.97], ["S", 3.95, -0.68, 0.28], ["S", -1.27, -3.5, -1.89]], "-2, not settled": [["S", 1.08, -0.95, -1.06], ["Ge", 0.6, -0.49, 1.97], ["Ge", 0.01, 2.09, -0.47], ["Ge", -2.04, -0.52, -0.4], ["S", -0.33, 2.65, 1.85], ["S", -2.67, -0.22, 1.88], ["S", 3.07, -0.2, 1.68], ["S", 0.83, -2.95, 1.74], ["Se", 2.54, 2.57, -0.44], ["Ge", 1.17, -3.42, -0.62], ["Ge", 3.57, -0.52, -0.67], ["Se", -2.01, -3.06, -0.42], ["Se", -3.13, 2.48, -0.39], ["Ge", -1.8, 1.5, -3.3], ["Ge", -2.7, 2.21, 2.14], ["Se", 1.47, 1.16, -3.68]], "-3, not settled": [["S", 1.07, -0.94, -1.12], ["Ge", 0.59, -0.44, 1.94], ["Ge", 0.01, 2.07, -0.53], ["Ge", -2.03, -0.46, -0.54], ["S", -2.65, -0.2, 1.8], ["S", -0.32, 2.67, 1.8], ["S", 3.07, -0.18, 1.61], ["S", 0.87, -2.92, 1.67], ["Ge", 1.2, -3.36, -0.69], ["Ge", 3.54, -0.5, -0.74], ["Se", -1.95, -3.05, -0.48], ["Se", 2.58, 2.59, -0.51], ["Se", -3.11, 2.52, -0.44], ["Ge", -2.68, 2.22, 2.08], ["Ge", -1.78, 1.52, -3.33], ["Ge", 1.61, -1.36, -3.61]]}}}, "notes": {"on all the methods": ["Charges from +3 to −3 were calculated, in a supercell of 64 atoms whose images lie 11.5 Å apart. There, at one mean-value k-point, away from Γ, VASP relaxed 317 defect structures with PBEsol, and then, with r²SCAN+rVV10, the best at each charge that the defect held. A relaxation stops, often at its first step in the second functional, once it is predicted to gain under 4 meV more in the first or 8 meV in the second (16 after its first step), and that gain is counted. One that runs out of steps may have up to 50 meV left. The size correction (after Kumagai and Oba) uses a static permittivity of 17 to 21 by axis. Of the structures in PBEsol, 168 began from random places, at charges of +3, +2, +1, 0, −1, −2 and −3, and 29 of these came to no usable end. An earlier best structure at each such charge was also relaxed further in PBEsol, towards a tolerance of 0.2 meV. Where PBEsol left other forms near the best there, the lowest few were relaxed in r²SCAN+rVV10 too. Last, eight in PBEsol began from the best structure of a nearby charge. That stage, with its finds carried to nearby charges, lowered the first supercell's own state by 0.38 eV at +3 and 0.15 eV at +2. Since the first supercell's size can decide between close structures, two more of them, at charges of +2 and +1, were relaxed in r²SCAN+rVV10 in a larger one too. No clearly lower state came of that.", "Only its likeliest places and some random ones were calculated, so a lower one may have been missed.", "A guest that takes a host atom's site, and leaves that atom between the others, can count as this defect too, but the search often misses such forms. The values aren't compared with those of the two as separate defects, which may cost less.", "Only the nearest neighbours are listed, so longer bonds may be left out.", "Every value leaves out spin–orbit coupling, which in r²SCAN+rVV10 hardly changes the host's gap.", "The host was relaxed with its symmetry kept. On a coarser k-mesh that both codes took, VASP's gap with the supercell's PAW files differs from our DFT code's in HSE06 by +0.005 eV (+0.3%), and in DD-RSH-CAM by +0.045 eV (+2.9%). The conduction-band bottom is set by our DFT code's gap, so depths below it from VASP's cells would change by as much against VASP's own.", "DD-RSH-CAM's share of exact exchange comes from the electronic permittivity in r²SCAN, and wasn't made self-consistent. Fitted to the screening in the random-phase approximation on r²SCAN's bands, its inverse range is 1.26 Å⁻¹.", "The search can still miss a lower structure. In 91 settled defects of a random sample, twelve further random starting structures at each charge that they held lowered the least energy at some Fermi level by over 0.1 eV in 11, in r²SCAN's first supercell. The median of those falls was 0.4 eV (17% of the gap), and the largest 1.9 eV. Counting unstable charges too, 27 of 424 states fell by over 0.1 eV. This record's search had one more round than was tested there, and how often that still misses a structure wasn't measured.", "At a charge of +3 and +2, the search's last stage replaced its earlier state, for a gain of under 0.5 eV. That earlier state could still be the lower in a larger supercell or a hybrid.", "To scale any error here, 0.1 eV is 6.2% of this crystal's gap in HSE06. The tests and other runs of ours that the methods' notes cite mostly used earlier builds of the programs."], "on r²SCAN+rVV10": ["Aligned by the mean electrostatic potential, HSE06's valence-band top lies 0.19 eV below r²SCAN+rVV10's, and its conduction-band bottom 0.19 eV above r²SCAN+rVV10's, whose gap is 1.24 eV with the supercell's settings. Unless it is said below, a deep level stays put while those edges move, so its depth changes by that edge's shift.", "With r²SCAN+rVV10, VASP also relaxed the states that are stable or nearly so in a larger supercell, of 144 atoms whose images lie 15.3 Å apart, and corrected them likewise. That changed their energies by +0.23 eV at +3, +0.12 eV at +2, +0.05 eV at +1, +0.09 eV at 0, +0.16 eV at −1, −0.10 eV at −2 and −0.21 eV at −3. In that cell they and the perfect crystal were last relaxed with four k-points in place of one, which by itself changed their energies by up to 0.08 eV. The results include those changes, while the structures and the relaxation that follows a capture are the first cell's. Any other charge takes the change of the nearest one that was repeated. Counting from the valence-band top, the first cell alone gave (+3/+1) at 0.44 eV; (+1/−1) at 0.96 eV; (−1/−2) at 1.11 eV; (−2/−3) at 1.23 eV. Not all of that is settled. A still larger cell might move (+3/+2) and (−2/−3) by up to as much again, either way.", "At a charge of +3, it has 3 S at 1.92 Å and 1 Ge at 2.17 Å, and one Ge atom has moved 1.5 Å away from it. At a charge of +2, with one unpaired electron and 72% of the atoms' spin on two S, three Ge and one B, it has 3 S at 1.90 to 1.93 Å and 1 Ge at 2.13 Å, and one Ge atom has moved 1.4 Å away from it. At a charge of +1, it has 2 S at 1.89 to 1.93 Å, 1 Ge at 2.12 Å and 1 Se at 2.13 Å, and one Ge atom has moved 1.5 Å away from it. At a charge of −2, with one unpaired electron and 45% of the atoms' spin on two Ge and one B, it has 1 S at 1.79 Å and 3 Ge at 2.12 to 2.14 Å, and one S atom has moved 1.3 Å away from it. At a charge of −3, it has 1 S at 1.81 Å and 3 Ge at 2.08 to 2.15 Å, and one S atom has moved 1.3 Å away from it.", "At a charge of −1 it or the atoms near it can rearrange, but the best such structure that was found misses being stable by 0.11 eV where it comes nearest: it has 2 S at 1.90 to 1.95 Å, 1 Se at 2.11 Å and 1 Ge at 2.13 Å, and one Ge atom has moved 1.6 Å away from it.", "These energies put the crystal 27 meV per atom above its competing phases of other formulas, which is within the functional's error, so it is taken as level with them, which narrows the chemical potentials' range or fixes them. From its element at 0 K, whatever else that would form, it costs 0.38 eV less.", "The following capture's numbers are only for information, and aren't settled, since the energy of one of its two charges isn't. At a charge of −2 the defect can capture a hole from the valence-band top, which frees 0.85 eV. The atoms then rearrange, by 22.9 amu^½ Å in mass-weighted distance, and give 0.28 eV to phonons, so the emission peaks at 0.57 eV. Of that relaxation, 0.12 eV is the correction for the cell's size, mostly for the ions' polarisation beyond it. The motion and its forces are only those within the cell. An atom moves by 1.5 Å or more, even to the nearest copy of the final structure. Any error in HSE06's gap passes into these energies. So this capture's relaxation probably includes a step from one well to another, which one pair of parabolas doesn't describe, and no phonon energy, Huang–Rhys factor, barrier or width is given. This capture is at the level (−1/−2), 0.85 eV above the valence-band top and 0.77 eV below the conduction-band bottom. That isn't among the levels above, since the state at a charge of −1 misses being stable by 0.11 eV where it comes nearest. In that state, it has 2 S at 1.90 to 1.95 Å, 1 Se at 2.11 Å and 1 Ge at 2.13 Å, and one Ge atom has moved 1.6 Å away from it.", "The closed shell at a charge of −1 came out unstable beside a stable open one, from whose structure it may not have been started. So a lower form or spin of it may have been missed, and its energy and levels aren't settled. That charge may be the lowest in mid-gap, so the energy there isn't settled.", "These numbers aren't settled, and are only for information. The charges that came out stable are +3, +2, +1, −2 and −3. With the Fermi level at the valence-band top, the formation energy came out at 3.58 eV at a charge of −1. Counted from the valence-band top, the runs put the level (+1/−2) at 0.96 eV. In mid-gap the formation energy came out at 2.36 eV.", "The charge +2 is stable by only 0.01 eV, which is within this method's error, so it may not be stable at all.", "The chemical potentials rest on energies at 0 K in r²SCAN+rVV10, by our DFT code, of the elements, the host and any competing phases, each relaxed within its symmetry and searched for lower magnetic states in small cells. Those phases were picked from lists of known and predicted crystals by earlier calculations and learned potentials' estimates, so one may have been missed. Unmeasured cells that seem to be only the host with a little of the guest weren't counted.", "The potentials depend on a compound of which our lists have no measured structure. If it isn't really so stable, the defect would usually cost less."], "on HSE06": ["Our DFT code then relaxed the perfect cell and seven of the defect's structures in HSE06, on the same lattice but without dispersion forces. The perfect cell's atoms moved by up to 0.02 Å, which gained 0.02 eV, and the defect's structures were given the same moves beforehand. The valence-band top and the gap of 1.64 eV are HSE06's by our DFT code for the crystal's own cell, whose atoms were relaxed likewise, but on a k-mesh and with its symmetry kept. That widened the gap by 0.02 eV.", "The study in r²SCAN has these doubts. The closed shell at a charge of −1 came out unstable beside a stable open one, from whose structure it may not have been started. So a lower form or spin of it may have been missed, and its energy and levels aren't settled. That charge may be the lowest in mid-gap, so the energy there isn't settled. The hybrid started only from its structures, so a level beside a charge of −1 isn't settled here either.", "At each structure's end our DFT code searched for a lower electronic state, with the net spin free. The atoms were held in that search, so it can miss a state that is lower only once they have moved. For the states that count it found none more than 0.03 eV lower.", "With r²SCAN+rVV10, VASP also relaxed the states that are stable or nearly so in a larger supercell, of 144 atoms whose images lie 15.3 Å apart, and corrected them likewise. That changed their energies by +0.23 eV at +3, +0.12 eV at +2, +0.05 eV at +1, +0.09 eV at 0, +0.16 eV at −1, −0.10 eV at −2 and −0.21 eV at −3. In that cell they and the perfect crystal were last relaxed with four k-points in place of one, which by itself changed their energies by up to 0.08 eV. HSE06 wasn't run in that cell, and its energies at those charges are given the same changes. A still larger cell might move a level by up to as much again, either way. Any other charge takes the change of the nearest one that was repeated.", "As the Fermi level rises through the gap, the defect's charge seems to go from +3 to +1, then −1, then −2, then −3. (+3/+1) lies 0.42 eV above the valence-band top and 1.22 eV below the conduction-band bottom. It takes more than one electron at once, but there the charge +2 lies 0.04 eV higher, so near that a negative U isn't shown. (+1/−1) isn't settled, and came out 1.04 eV above the valence-band top and 0.59 eV below the conduction-band bottom. It takes more than one electron at once, but there the charge 0 lies 0.10 eV higher, so near that a negative U isn't shown. (−1/−2) isn't settled, and came out 1.12 eV above the valence-band top and 0.52 eV below the conduction-band bottom. (−2/−3) lies 1.13 eV above the valence-band top and 0.50 eV below the conduction-band bottom.", "Counting from the valence-band top, the study from r²SCAN+rVV10's energies, in HSE06's gap of 1.62 eV on r²SCAN's structure, has (+3/+2) at 0.34 eV; (+2/+1) at 0.36 eV; (+1/−2) at 0.96 eV; (−2/−3) at 1.12 eV. Not all of that study's levels are settled.", "At a charge of +3, it has 3 S at 1.92 Å and 1 Ge at 2.15 Å, and one Ge atom has moved 1.6 Å away from it. At a charge of +1, it has 2 S at 1.91 Å, 1 Se at 2.11 Å and 1 Ge at 2.12 Å, and one Ge atom has moved 1.6 Å away from it. At a charge of −1, it has 2 S at 1.91 to 1.94 Å, 1 Se at 2.10 Å and 1 Ge at 2.12 Å, and one Ge atom has moved 1.6 Å away from it. At a charge of −2, with one unpaired electron and 51% of the atoms' spin on two Ge, one B and one S, it has 1 S at 1.80 Å and 3 Ge at 2.13 Å, and one S atom has moved 1.3 Å away from it. At a charge of −3, it has 1 S at 1.83 Å and 3 Ge at 2.08 to 2.13 Å, and one S atom has moved 1.3 Å away from it.", "The defect's own relaxation in HSE06 gained 0.02 eV at +3, 0.03 eV at +2, 0.04 eV at +1, 0.04 eV at 0, 0.02 eV at −1, 0.02 eV at −2 and 0.03 eV at −3.", "The following capture's numbers are only for information, and aren't settled, since one of its two states isn't counted as stable. At a charge of −1 the defect can capture a hole from the valence-band top, which frees 0.95 eV. The atoms then move, by 4.6 amu^½ Å in mass-weighted distance, and give 0.34 eV to phonons, so the emission peaks at 0.61 eV. Of that relaxation, 0.04 eV is the correction for the cell's size, mostly for the ions' polarisation beyond it. The motion and its forces are only those within the cell. By the forces that set off that motion, the phonons' mean energy is 20 meV, and so the Huang–Rhys factor is 17. That makes the band 0.19 eV wide at half its height in the cold, and 0.32 eV at 300 K. The two states' parabolas cross 0.27 eV up, which is the classical barrier to capture without light. Any error in HSE06's gap passes into these energies. This capture is at the level (0/−1), 0.95 eV above the valence-band top and 0.69 eV below the conduction-band bottom. That isn't among the levels above, since the state at a charge of 0 misses being stable by 0.10 eV where it comes nearest. In that state, with one unpaired electron and 56% of the atoms' spin on three Ge and one S, it has 2 S at 1.92 Å, 1 Se at 2.09 Å and 1 Ge at 2.12 Å, and one Ge atom has moved 1.6 Å away from it."], "on DD-RSH-CAM": ["Our DFT code then relaxed the perfect cell and seven of the defect's structures in DD-RSH-CAM, on the same lattice but without dispersion forces. The perfect cell's atoms moved by up to 0.01 Å, which gained 0.01 eV, and the defect's structures were given the same moves beforehand. The valence-band top and the gap of 1.57 eV are DD-RSH-CAM's by our DFT code for the crystal's own cell, whose atoms were relaxed likewise, but on a k-mesh and with its symmetry kept. That widened the gap by 0.01 eV. DD-RSH-CAM's share of exact exchange falls from 100% at short range to 9% at long range, which is the inverse of the crystal's electronic permittivity, and is half way between at 0.4 Å.", "The study in r²SCAN has these doubts. The closed shell at a charge of −1 came out unstable beside a stable open one, from whose structure it may not have been started. So a lower form or spin of it may have been missed, and its energy and levels aren't settled. That charge may be the lowest in mid-gap, so the energy there isn't settled. The hybrid started only from its structures, so a level beside a charge of −1 isn't settled here either.", "At each structure's end our DFT code searched for a lower electronic state, with the net spin free. The atoms were held in that search, so it can miss a state that is lower only once they have moved. For the states that count it found none more than 0.03 eV lower.", "With r²SCAN+rVV10, VASP also relaxed the states that are stable or nearly so in a larger supercell, of 144 atoms whose images lie 15.3 Å apart, and corrected them likewise. That changed their energies by +0.23 eV at +3, +0.12 eV at +2, +0.05 eV at +1, +0.09 eV at 0, +0.16 eV at −1, −0.10 eV at −2 and −0.21 eV at −3. In that cell they and the perfect crystal were last relaxed with four k-points in place of one, which by itself changed their energies by up to 0.08 eV. DD-RSH-CAM wasn't run in that cell, and its energies at those charges are given the same changes. A still larger cell might move a level by up to as much again, either way. Any other charge takes the change of the nearest one that was repeated.", "As the Fermi level rises through the gap, the defect's charge seems to go from +3 to +1, then −1, then −2, then −3. (+3/+1) lies 0.42 eV above the valence-band top and 1.15 eV below the conduction-band bottom. It takes more than one electron at once, but there the charge +2 lies 0.03 eV higher, so near that a negative U isn't shown. (+1/−1) isn't settled, and came out 1.03 eV above the valence-band top and 0.54 eV below the conduction-band bottom. It takes more than one electron at once, but there the charge 0 lies 0.09 eV higher, so near that a negative U isn't shown. (−1/−2) isn't settled, and came out 1.09 eV above the valence-band top and 0.48 eV below the conduction-band bottom. (−2/−3) lies 1.14 eV above the valence-band top and 0.43 eV below the conduction-band bottom.", "Counting from the valence-band top, the study from r²SCAN+rVV10's energies, in HSE06's gap of 1.6 eV, has (+3/+2) at 0.34 eV; (+2/+1) at 0.36 eV; (+1/−2) at 0.96 eV; (−2/−3) at 1.12 eV. That puts (+3/+2) 1.27 eV, (+2/+1) 1.25 eV, (+1/−2) 0.66 eV and (−2/−3) 0.49 eV below HSE06's conduction-band bottom. Not all of that study's levels are settled.", "At a charge of +3, it has 3 S at 1.92 Å and 1 Ge at 2.16 Å, and one Ge atom has moved 1.5 Å away from it. At a charge of +1, it has 2 S at 1.90 to 1.92 Å, 1 Ge at 2.12 Å and 1 Se at 2.12 Å, and one Ge atom has moved 1.5 Å away from it. At a charge of −1, it has 2 S at 1.91 to 1.94 Å, 1 Se at 2.10 Å and 1 Ge at 2.13 Å, and one Ge atom has moved 1.6 Å away from it. At a charge of −2, with one unpaired electron and 49% of the atoms' spin on two Ge, one B and one S, it has 1 S at 1.80 Å and 3 Ge at 2.13 Å, and one S atom has moved 1.3 Å away from it. At a charge of −3, it has 1 S at 1.82 Å and 3 Ge at 2.09 to 2.14 Å, and one S atom has moved 1.3 Å away from it.", "The defect's own relaxation in DD-RSH-CAM gained 0.01 eV at +3, 0.03 eV at +2, 0.02 eV at +1, 0.03 eV at 0, 0.01 eV at −1, 0.02 eV at −2 and 0.02 eV at −3.", "The following capture's numbers are only for information, and aren't settled, since one of its two states isn't counted as stable. At a charge of −1 the defect can capture a hole from the valence-band top, which frees 0.94 eV. The atoms then move, by 4.6 amu^½ Å in mass-weighted distance, and give 0.32 eV to phonons, so the emission peaks at 0.62 eV. Of that relaxation, 0.04 eV is the correction for the cell's size, mostly for the ions' polarisation beyond it. The motion and its forces are only those within the cell. By the forces that set off that motion, the phonons' mean energy is 20 meV, and so the Huang–Rhys factor is 16. That makes the band 0.19 eV wide at half its height in the cold, and 0.31 eV at 300 K. The two states' parabolas cross 0.30 eV up, which is the classical barrier to capture without light. Any error in DD-RSH-CAM's gap passes into these energies. This capture is at the level (0/−1), 0.94 eV above the valence-band top and 0.63 eV below the conduction-band bottom. That isn't among the levels above, since the state at a charge of 0 misses being stable by 0.09 eV where it comes nearest. In that state, with one unpaired electron and 52% of the atoms' spin on three Ge and one S, it has 2 S at 1.90 to 1.93 Å, 1 Se at 2.09 Å and 1 Ge at 2.12 Å, and one Ge atom has moved 1.5 Å away from it."]}, "run_times": ["HSE06 single point, with a search for lower states, in our DFT code, 2 runs (64 to 65 atoms): 512 to 858 s each on 8 vCPUs (Intel Xeon).", "HSE06 relaxation, with a search for lower states, in our DFT code, 8 runs (64 to 65 atoms): 247 to 899 s each on 8 vCPUs (AMD EPYC, Intel Xeon).", "HSE06 band edges of the host in our DFT code, 2 runs (16 atoms): 18 to 26 s each on 16 vCPUs (AMD EPYC).", "HSE06 relaxation of the host's own cell in our DFT code (16 atoms): 64 s on 8 vCPUs (Intel Xeon).", "DD-RSH-CAM single point, with a search for lower states, in our DFT code, 2 runs (64 to 65 atoms): 270 to 441 s each on 8 vCPUs (AMD EPYC, Intel Xeon).", "DD-RSH-CAM relaxation, with a search for lower states, in our DFT code, 8 runs (64 to 65 atoms): 317 to 3,067 s each on 8 vCPUs (AMD EPYC, Intel Xeon).", "DD-RSH-CAM band edges of the host in our DFT code, 2 runs (16 atoms): 22 to 32 s each on 16 vCPUs (AMD EPYC).", "DD-RSH-CAM relaxation of the host's own cell in our DFT code (16 atoms): 215 s on 8 vCPUs (Intel Xeon).", "HSE06 single point of a reference in our DFT code (12 atoms): 18 s on 8 vCPUs (AMD EPYC).", "r²SCAN+rVV10 single point, with a search for lower states, in our DFT code, 6 runs (64 to 65 atoms): 46 to 435 s each on 8 vCPUs (AMD EPYC, Intel Xeon).", "r²SCAN+rVV10 single point of a reference in our DFT code (12 atoms): 3 s on 8 vCPUs (AMD EPYC).", "G₀W₀ of the host in our DFT code (16 atoms): 107 s on 16 vCPUs (Intel Xeon).", "G₀W₀ of a doped supercell in our DFT code, 3 runs (65 atoms): 89 to 108 s each on 16 vCPUs (AMD EPYC)."]}